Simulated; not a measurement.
{"material": "amorphous SiO₂/largely crystalline HfO₂ with an oxide layer of 50% Ba and 50% Yb", "family": "dipole layers between amorphous silica and largely crystalline hafnia", "design": {"dopant": "Ba", "codopant": "Yb", "share": 50}, "added_cations_1e14_per_cm2": {"Ba": 3.63, "Yb": 3.63}, "method": "Learned potentials made this structure. NEP89 quenched the two films, and PET-MAD relaxed them, and then, with every mass set to 25 u, melted the middle of the stack at 5000 K, held it at 3200 K for 4.5 ps, cooled it to 1400 K in 9 ps and then to 100 K, and relaxed it. r²SCAN in VASP at 420 eV (PAW, Γ point, dipole correction) then relaxed it for up to 12 steps, towards 0.12 eV/Å. Atoms tagged 0 stayed where the potentials put them, and those tagged 2 moved as one body. A threshold shift is the vacuum step of a blank, which is the same stack with a layer of HfO₂, less this stack's. The learned potential is poor for open 4f shells, so it melted Lu in place of Yb, and only the DFT relaxation tells the two apart. There Yb is trivalent, with its 4f electrons held in the core, so their levels are left out of the gap. Our DFT code has no PAW file of Eu, Gd or Yb with 4f in the core, so VASP calculated these cells. The undoped ones are our DFT code's.", "check_against_measurements": "This method missed its check: for six elements, differences between mean shifts were 0.32 V off, where 0.25 was allowed and predicting no change gives 0.44. That supports a large change's direction, and not its size. The other quantities are unchecked. No measured shift was compared for Ba. No measured shift was compared for Yb.", "limits": "There is no silicon channel, gate metal or fixed charge, and the layer was put at the interface by hand. The potentials have no explicit long-range electrostatics. PET-MAD's energies favour large dipoles more than r²SCAN's do, so it probably exaggerates differences between layers. The slab's free faces can set its gap. The melt's height is fixed by an assumed volume for each oxide, which the added thickness mostly repeats.", "note": "This is one small glass. Its step scatters from glass to glass by 0.6 to 1.2 V, depending on the layer, so only the mean of many is a prediction. A state's shares are of its weight inside VASP's PAW spheres, and another division would give other shares.", "zero_of_the_shifts": "The blank only adds HfO₂ to HfO₂, which should shift nothing, yet its vacuum step lies 0.26 ± 0.05 V from that of the stack with no layer, for an unknown cause. So the zero of these shifts is unsure by about that much, and those from the blank were mostly more negative than the measured ones.", "threshold_shift_of_all_cells_V": {"mean": -0.922, "standard_error": 0.08, "cells": 127, "mean_from_the_stack_with_no_layer": -0.654}, "r2SCAN": {"vacuum_step_hafnia_less_silica_eV": 0.614, "slab_gap_eV": 3.52, "highest_filled_state_shares": {"O": 0.94, "Si": 0.0, "Hf": 0.06, "Ba": 0.0, "Yb": 0.0}, "lowest_empty_state_shares": {"O": 0.48, "Si": 0.18, "Hf": 0.21, "Ba": 0.05, "Yb": 0.08}, "threshold_shift_V": -2.519, "largest_force_left_eV_per_angstrom": 0.146, "dopants": {"Ba": {"effective_coordination_number": 5.12, "oxygen_bond_angstrom": 2.687, "share_of_its_oxygens_on_Si": 0.35, "share_of_its_oxygens_on_Hf": 0.7}, "Yb": {"effective_coordination_number": 5.36, "oxygen_bond_angstrom": 2.216, "share_of_its_oxygens_on_Si": 0.21, "share_of_its_oxygens_on_Hf": 0.84}}, "Si_O_Si_bridges": 44, "oxygens_on_one_Si": 8, "O_O_bonds": 0}, "structure_from_the_learned_potentials": {"cell_angstrom": [10.5, 10.5, 29.0], "elements": "O O O O O Si O Si O O O O Si O Si O Si O Si O O O O Si O Si Si Si O Si O O O Si O Si Si O Si Si O O Si O O Si O Si O O O O O O O Si Si O O O O Si O O O O O O Si O O Si O Hf O O O O Hf Hf O O Hf O O Hf O O Hf O Hf O O O O O Hf O Hf O O O O O O O Hf O O O Hf Hf Hf O O Hf O Hf Hf O O O Hf Hf Hf O O O O O O Hf Hf Hf O O Hf O O O O O O Hf O Ba O Ba O O O Yb Yb O Ba Yb O Yb O Ba O O", "tags": "000101110101011001100000000101101110000000101101110011000101111110111101122221211211221121212222121122221221211221121212221111222112111211111212111111111111111111", "positions_angstrom": [[1.98, 3.914, 7.893], [7.871, 2.614, 8.011], [5.545, 5.747, 6.515], [4.616, 7.532, 9.759], [4.013, 0.08, 5.934], [1.141, 0.593, 12.342], [3.991, 4.988, 10.448], [0.775, 5.226, 11.784], [9.98, 6.447, 5.133], [8.085, 2.732, 12.52], [4.756, 4.007, 8.282], [5.219, 0.337, 11.56], [0.583, 4.335, 8.622], [6.708, 9.181, 10.221], [3.146, 7.817, 10.408], [0.914, 9.46, 8.872], [7.845, 2.907, 6.396], [2.235, 4.794, 12.356], [2.121, 10.439, 9.527], [8.814, 4.104, 5.874], [8.344, 1.584, 5.56], [6.611, 7.559, 8.192], [1.002, 4.284, 5.479], [5.262, 9.753, 6.551], [1.362, 9.98, 6.358], [8.335, 0.04, 6.082], [10.143, 5.045, 5.973], [8.635, 1.322, 11.885], [5.351, 8.254, 5.927], [5.101, 3.829, 13.83], [1.41, 9.614, 12.945], [2.798, 0.661, 8.186], [10.123, 4.202, 12.355], [6.408, 9.716, 11.75], [1.905, 1.744, 13.134], [9.176, 7.733, 5.771], [5.084, 4.227, 6.713], [10.095, 8.07, 7.068], [2.203, 3.553, 6.305], [0.196, 9.522, 7.424], [6.27, 3.27, 6.145], [4.989, 9.603, 8.138], [4.9, 1.906, 11.443], [9.394, 0.018, 7.338], [8.64, 1.46, 10.269], [4.562, 3.625, 9.82], [2.123, 1.965, 6.0], [3.632, 5.53, 11.926], [7.638, 0.126, 12.336], [8.424, 4.099, 10.295], [6.756, 10.362, 6.422], [8.835, 9.25, 5.154], [3.373, 7.147, 11.947], [6.258, 8.462, 12.716], [10.26, 2.956, 8.795], [2.582, 0.539, 6.587], [6.294, 7.138, 6.644], [3.117, 9.456, 10.327], [7.734, 7.048, 5.964], [4.886, 5.1, 12.84], [0.639, 4.996, 10.124], [8.503, 4.232, 11.949], [5.89, 2.973, 10.611], [0.428, 6.69, 12.356], [1.369, 0.758, 10.695], [10.331, 5.324, 7.576], [3.672, 2.328, 10.403], [1.878, 7.192, 9.745], [8.748, 2.788, 9.353], [4.783, 2.432, 12.978], [3.7, 4.014, 5.896], [5.696, 8.517, 9.129], [7.779, 8.515, 15.179], [1.67, 7.197, 22.339], [5.168, 0.514, 23.867], [10.42, 0.828, 22.041], [5.167, 3.321, 23.805], [1.994, 3.132, 16.442], [8.671, 1.947, 22.334], [8.793, 2.721, 18.607], [10.237, 6.612, 17.988], [1.668, 0.514, 23.862], [5.11, 2.64, 18.674], [3.46, 1.366, 18.059], [5.171, 8.574, 23.813], [5.171, 7.198, 22.344], [3.828, 3.837, 14.819], [1.784, 9.436, 18.288], [3.421, 9.863, 23.439], [3.541, 6.256, 17.998], [10.422, 9.865, 23.437], [10.355, 1.496, 17.746], [3.419, 0.829, 22.047], [8.67, 5.762, 23.864], [5.165, 5.761, 23.867], [6.924, 8.606, 21.862], [0.322, 10.123, 17.145], [10.42, 6.081, 22.045], [7.16, 7.048, 13.946], [5.168, 6.882, 20.229], [1.668, 5.761, 23.86], [3.419, 6.081, 22.044], [1.666, 3.322, 23.8], [6.919, 6.082, 22.052], [4.597, 0.57, 15.53], [3.413, 3.351, 21.85], [10.417, 4.61, 23.429], [0.203, 8.346, 15.931], [10.419, 8.602, 21.859], [6.869, 1.893, 18.068], [1.622, 2.447, 18.449], [3.416, 4.611, 23.431], [5.168, 1.947, 22.338], [8.653, 1.666, 20.204], [2.968, 8.369, 15.858], [6.921, 9.864, 23.443], [5.048, 1.417, 20.247], [1.668, 1.946, 22.331], [6.924, 5.882, 19.691], [1.673, 8.572, 23.808], [8.668, 3.323, 23.803], [10.415, 3.352, 21.846], [8.796, 7.624, 16.698], [3.306, 4.677, 16.632], [10.214, 5.635, 19.732], [4.645, 9.535, 18.464], [6.918, 3.355, 21.852], [6.92, 0.832, 22.053], [8.671, 8.574, 23.816], [5.267, 4.057, 17.056], [1.682, 6.32, 20.066], [6.918, 4.612, 23.436], [3.595, 9.982, 16.858], [3.642, 5.525, 19.855], [8.379, 4.482, 19.528], [8.674, 0.515, 23.864], [6.953, 4.858, 16.236], [1.805, 1.526, 20.178], [3.122, 3.869, 18.696], [1.887, 5.892, 15.806], [7.273, 6.417, 17.741], [3.428, 8.605, 21.857], [0.226, 3.868, 18.84], [8.671, 7.2, 22.344], [1.768, 0.364, 15.974], [7.16, 10.052, 19.633], [8.54, 6.041, 15.3], [10.435, 4.208, 15.16], [8.429, 3.55, 16.646], [5.888, 6.208, 15.08], [10.035, 0.93, 12.518], [1.601, 7.993, 14.241], [2.946, 1.814, 14.882], [5.452, 4.388, 19.718], [7.056, 0.934, 15.43], [3.376, 0.015, 19.942], [7.835, 5.568, 12.508], [1.769, 7.302, 17.466], [6.486, 3.612, 14.592], [9.97, 7.54, 10.071], [8.619, 6.929, 20.24], [8.923, 9.441, 17.602]]}, "structure_after_r2SCAN": {"cell_angstrom": [10.5, 10.5, 29.0], "elements": "O O O O O Si O Si O O O O Si O Si O Si O Si O O O O Si O Si Si Si O Si O O O Si O Si Si O Si Si O O Si O O Si O Si O O O O O O O Si Si O O O O Si O O O O O O Si O O Si O Hf O O O O Hf Hf O O Hf O O Hf O O Hf O Hf O O O O O Hf O Hf O O O O O O O Hf O O O Hf Hf Hf O O Hf O Hf Hf O O O Hf Hf Hf O O O O O O Hf Hf Hf O O Hf O O O O O O Hf O Ba O Ba O O O Yb Yb O Ba Yb O Yb O Ba O O", "tags": "000101110101011001100000000101101110000000101101110011000101111110111101122221211211221121212222121122221221211221121212221111222112111211111212111111111111111111", "positions_angstrom": [[1.98, 3.914, 7.893], [7.871, 2.614, 8.011], [5.545, 5.747, 6.515], [4.637, 7.626, 9.843], [4.013, 0.08, 5.934], [1.02, 0.43, 12.228], [3.932, 5.022, 10.351], [0.786, 5.126, 11.749], [9.98, 6.447, 5.133], [8.022, 2.768, 12.482], [4.756, 4.007, 8.282], [5.218, 0.322, 11.44], [0.583, 4.335, 8.622], [6.783, 9.227, 10.161], [3.152, 7.877, 10.478], [0.914, 9.46, 8.872], [7.845, 2.907, 6.396], [2.263, 4.692, 12.272], [2.092, 10.458, 9.514], [8.814, 4.104, 5.874], [8.344, 1.584, 5.56], [6.611, 7.559, 8.192], [1.002, 4.284, 5.479], [5.262, 9.753, 6.551], [1.362, 9.98, 6.358], [8.335, 0.04, 6.082], [10.143, 5.045, 5.973], [8.602, 1.364, 11.891], [5.351, 8.254, 5.927], [5.056, 3.792, 13.712], [0.984, 9.34, 12.588], [2.798, 0.661, 8.186], [10.1, 4.132, 12.285], [6.411, 9.733, 11.684], [2.082, 1.327, 12.98], [9.176, 7.733, 5.771], [5.084, 4.227, 6.713], [10.095, 8.07, 7.068], [2.203, 3.553, 6.305], [0.196, 9.522, 7.424], [6.27, 3.27, 6.145], [4.989, 9.603, 8.138], [4.841, 1.877, 11.379], [9.394, 0.018, 7.338], [8.643, 1.452, 10.269], [4.513, 3.631, 9.8], [2.123, 1.965, 6.0], [3.618, 5.51, 11.858], [7.629, 0.132, 12.314], [8.394, 4.094, 10.248], [6.756, 10.362, 6.422], [8.835, 9.25, 5.154], [3.37, 7.128, 11.982], [6.206, 8.455, 12.598], [10.26, 2.956, 8.795], [2.582, 0.539, 6.587], [6.294, 7.138, 6.644], [3.083, 9.524, 10.382], [7.734, 7.048, 5.964], [4.921, 5.04, 12.678], [0.66, 5.008, 10.106], [8.477, 4.248, 11.888], [5.832, 2.965, 10.575], [0.48, 6.536, 12.476], [1.202, 0.746, 10.6], [10.331, 5.324, 7.576], [3.603, 2.332, 10.358], [1.863, 7.256, 9.858], [8.75, 2.78, 9.345], [4.745, 2.365, 12.917], [3.7, 4.014, 5.896], [5.729, 8.538, 9.13], [7.587, 8.47, 15.066], [1.488, 7.069, 22.06], [4.986, 0.386, 23.588], [10.238, 0.699, 21.762], [4.985, 3.193, 23.526], [1.854, 3.122, 16.203], [8.489, 1.819, 22.056], [8.647, 2.637, 18.396], [10.068, 6.497, 17.749], [1.486, 0.386, 23.583], [4.935, 2.557, 18.438], [3.307, 1.313, 17.777], [4.989, 8.446, 23.534], [4.989, 7.07, 22.065], [3.729, 3.84, 14.625], [1.62, 9.374, 18.067], [3.239, 9.734, 23.16], [3.374, 6.193, 17.779], [10.24, 9.736, 23.158], [10.195, 1.444, 17.469], [3.237, 0.7, 21.768], [8.488, 5.634, 23.586], [4.983, 5.632, 23.588], [6.742, 8.478, 21.583], [0.176, 10.064, 16.91], [10.238, 5.952, 21.766], [6.989, 6.999, 13.86], [4.998, 6.769, 19.976], [1.486, 5.632, 23.581], [3.237, 5.953, 21.766], [1.484, 3.193, 23.521], [6.737, 5.954, 21.773], [4.503, 0.463, 15.352], [3.231, 3.222, 21.571], [10.235, 4.482, 23.15], [0.039, 8.273, 15.761], [10.237, 8.473, 21.58], [6.697, 1.826, 17.842], [1.466, 2.391, 18.183], [3.234, 4.483, 23.152], [4.986, 1.818, 22.059], [8.478, 1.537, 19.945], [2.812, 8.295, 15.688], [6.739, 9.736, 23.164], [4.86, 1.32, 19.98], [1.486, 1.818, 22.052], [6.758, 5.762, 19.521], [1.491, 8.444, 23.529], [8.486, 3.194, 23.524], [10.233, 3.224, 21.567], [8.633, 7.565, 16.568], [3.166, 4.657, 16.418], [10.036, 5.53, 19.507], [4.475, 9.451, 18.239], [6.736, 3.227, 21.573], [6.738, 0.704, 21.774], [8.489, 8.445, 23.538], [5.096, 3.995, 16.854], [1.504, 6.25, 19.784], [6.736, 4.484, 23.157], [3.449, 9.898, 16.645], [3.481, 5.432, 19.619], [8.225, 4.383, 19.317], [8.492, 0.387, 23.585], [6.789, 4.831, 16.118], [1.63, 1.439, 19.89], [2.952, 3.803, 18.455], [1.741, 5.89, 15.581], [7.115, 6.363, 17.58], [3.246, 8.476, 21.578], [0.07, 3.786, 18.591], [8.489, 7.072, 22.066], [1.636, 0.312, 15.769], [6.961, 9.966, 19.39], [8.348, 6.018, 15.158], [10.25, 4.213, 15.116], [8.258, 3.534, 16.516], [5.692, 6.162, 14.962], [10.012, 1.03, 12.558], [1.453, 7.805, 14.146], [2.914, 1.77, 14.768], [5.271, 4.294, 19.478], [6.974, 0.782, 15.353], [3.184, -0.071, 19.688], [7.844, 5.612, 12.418], [1.596, 7.241, 17.345], [6.43, 3.59, 14.475], [10.072, 7.92, 10.573], [8.461, 6.822, 19.986], [8.783, 9.398, 17.394]]}, "run_times": ["melt and quench of 2 cells with the learned potential PET-MAD, 64 runs (162 atoms): 2,030 to 5,521 s each on 4 vCPUs (AMD EPYC, Intel Xeon).", "r²SCAN relaxation in VASP, 128 runs (162 atoms): 865 to 6,816 s each on 16 vCPUs (AMD EPYC, Intel Xeon).", "HSE06 single point in VASP, 4 runs (162 atoms): 1,138 to 2,024 s each on 16 vCPUs (AMD EPYC, Intel Xeon)."]}